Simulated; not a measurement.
{"property": "core-level binding energies and their shifts (XPS)", "surface": "dried amorphous SiO₂, with strained, exposed Si and 1.4 free OH per nm²", "species": "The face's own top atoms, with nothing added.", "structure_from": "r²SCAN+rVV10 in our DFT code relaxed it.", "series": ["Core levels of amorphous SiO₂, changing how the surface is ended"], "slab": "The slab was cut from a glass that the learned potential PET-MAD-S 1.6 quenched from the melt, and that r²SCAN+rVV10 relaxed to zero stress. Its lower part is held, and the cut bonds there are capped with H or OH. That potential chose which silanols to condense, and annealed the top, and r²SCAN+rVV10 then chose among several forms. Here its cell has 58 O, 29 Si and 8 H in all, on 1.45 nm². This is one patch of 1.5 nm² of one glass, whose sites differ from each other and from other patches'. It has strained small rings, and hollows about 5 Å deep. Its two silanols are a vicinal pair, with no hydrogen bond. One top Si is strongly flattened, and may be unusually reactive. The clean face is metastable, as a rearranged form of a slab of 95 atoms lies about 2.4 eV lower in r²SCAN+rVV10.", "definition": "A binding energy is the energy that takes one electron out of that atom's core shell, with the other electrons relaxed and the nuclei held, as in the main line of an X-ray photoelectron spectrum (XPS). It counts from the clean face's vacuum level, with the substrate's own lines held where they are on the clean face, as spectra are aligned in practice. A measured spectrum counts from the sample's Fermi level, and so lies several eV lower, so it's the distances between the lines here, the substrate's included, that compare with one. A shift is this line less the other, so that a positive one is a higher binding energy. Its initial-state part is the change in the depth of the shell's Kohn–Sham level without a hole, and its final-state part is the rest, which is negative where the hole is better screened. Satellites, multiplets and vibrations are left out.", "method": "Plane-wave PAW DFT in VASP 6.6.1, in r²SCAN, HSE06 and PBEsol, all on that one structure, with a cutoff of 450 eV, real-space projectors, Gaussian smearing of 0.05 eV, the Γ point, and the Coulomb kernel cut off across the vacuum. The PAW files are O, Si_GW and H. Each energy is the difference of two self-consistent total energies, with and without the hole (ΔSCF). The hole is spherical and has no spin, and the rest of the core is frozen. The runs have no spin. The electron leaves the slab. Our own classical correction turns the thin slab, with a hole in every cell, into a thick solid with one hole. It treats the hole as a charge in a layered dielectric (after Komsa and Pasquarello, Phys. Rev. Lett. 110, 095505, 2013), whose permittivity is the slab's own answer to a field in r²SCAN. With a hole the bands' fillings are held, with few or no empty bands, so VASP's warnings of too few bands and of their order are expected. The energy is minimised until a step gains under 3 meV, or for at most 16 steps (twice, if those still gain over 30), in PBEsol from the ground state's orbitals, and then in each other functional from the last one's. That aims at the state which grows out of the ground state, though where the hole pulls an empty level down, electrons can drift into it. Charges are Bader's, from critic2, and count the hole's own. They're only a rough guide to a shift, since a hole makes its atom's basin swell, and the border between two atoms of one element moves easily. A bond here is a distance within about 0.4 Å of the sum of two covalent radii.", "scale": "The calculation gives only differences, so each functional is made to match one measured line of each element, which no shift depends on: O 1s at 539.9 eV in H2O gas (as given by Ozaki et al., 2016); Si 2p3/2 at 107.1 eV in SiH4 gas (our estimate from the 107.3 eV that Ozaki et al., 2016 give for Si 2p, which we take for the doublet's centre).", "known_errors": "Our lab check was on OH, water and small molecules on oxides, half of them on TiO₂. r²SCAN missed 14 measured shifts between two lines of one element in one sample by 0.30 eV on average, or 11% of their mean size (HSE06 by 0.31 eV and PBEsol by 0.29 eV), and by 1.1 at most, and had the right sign in 14 of the 14 of 0.2 eV or more. It missed 4 distances between lines of unlike elements by 0.34 eV on average, or 0.16% (HSE06 by 0.26 eV and PBEsol by 0.53 eV), and by 0.5 at most. That met our own marks. It had no case like this one, with such a species on this sort of substrate, so these values' errors may be larger. On the molecules by which we chose the PAW files, r²SCAN's shifts differed on average from those of all-electron PySCF, whose whole core relaxes, by 0.03 eV for O (2%; 8 molecules; 0.05 eV in the final-state part alone) and 0.18 eV for Si (7%; 6 molecules; 0.11 eV in the final-state part alone). In tests on a few insulators and semiconductors, a line moved by 0.03 eV on average and 0.16 at most with the holes twice as far apart, at the same coverage (21 holes, in PBEsol); by 0.03 eV on average and 0.10 at most with a thicker slab (9 holes, in PBEsol); by 0.01 eV on average and 0.08 at most with a finer k-mesh (15 holes, in PBEsol); by 0.03 eV on average and 0.13 at most with a cutoff of 600 eV and exact projectors (9 holes, in r²SCAN). Between our thin slabs of one compound, the distance of the substrate's own lines from each other varies by up to about 0.4 eV (0.7 in SrTiO₃). A line also depends on its structure: bonds 0.02 Å shorter moved one molecule's Hf 4f by 0.22 eV.", "substrate": {"about": "Its own lines are of a hole on one atom near the clean slab's middle, which is only 5 Å under its outermost atoms, moved by their initial-state shifts to the mean of that element's atoms there.", "binding_energy_eV": {"Si 2p3/2": {"r²SCAN": 108.81, "HSE06": 108.85, "PBEsol": 108.57}, "O 1s": {"r²SCAN": 538.17, "HSE06": 538.16, "PBEsol": 538.18}}, "standard_deviation_of_those_atoms'_levels_in_r²SCAN_eV": {"Si": 0.18, "O": 0.16}, "electronic_permittivity_in_the_slab's_middle_in_r²SCAN": 2.3}, "lines": [{"line": "O 1s", "atom": "O1", "which_is": "O bonded to H and Si", "atoms_like_it_with_itself": 2, "bond_lengths_ang": {"H": [0.96], "Si": [1.62]}, "height_over_the_clean_face's_outermost_heavy_atom_ang": -0.3, "binding_energy_eV": {"r²SCAN": 538.64, "HSE06": 538.63, "PBEsol": 538.63}, "shifts": [{"from": "the substrate's own line", "eV": {"r²SCAN": 0.47, "HSE06": 0.47, "PBEsol": 0.46}, "initial-state_part_in_r²SCAN_eV": -0.32, "final-state_part_in_r²SCAN_eV": 0.79}], "in_r²SCAN": {"bader_charge_without_and_with_the_hole_e": [-1.46, -0.84], "correction_for_the_hole's_images_already_included_eV": 2.26}}, {"line": "Si 2p3/2", "atom": "Si2", "which_is": "Si bonded to 4 O", "atoms_like_it_with_itself": 8, "bond_lengths_ang": {"O": [1.63, 1.64, 1.64, 1.68]}, "height_over_the_clean_face's_outermost_heavy_atom_ang": -1.1, "binding_energy_eV": {"r²SCAN": 109.34, "HSE06": 109.41, "PBEsol": 109.11}, "shifts": [{"from": "the substrate's own line", "eV": {"r²SCAN": 0.53, "HSE06": 0.56, "PBEsol": 0.54}, "initial-state_part_in_r²SCAN_eV": 0.42, "final-state_part_in_r²SCAN_eV": 0.11}], "in_r²SCAN": {"bader_charge_without_and_with_the_hole_e": [3.21, 3.41], "range_of_the_like_atoms'_initial-state_shifts_from_this_one_eV": [-0.51, 0.47], "correction_for_the_hole's_images_already_included_eV": 2.16}}, {"line": "O 1s", "atom": "O3", "which_is": "O bonded to 2 Si", "atoms_like_it_with_itself": 17, "bond_lengths_ang": {"Si": [1.67, 1.69]}, "height_over_the_clean_face's_outermost_heavy_atom_ang": -1.6, "binding_energy_eV": {"r²SCAN": 537.91, "HSE06": 537.91, "PBEsol": 537.92}, "shifts": [{"from": "the substrate's own line", "eV": {"r²SCAN": -0.26, "HSE06": -0.25, "PBEsol": -0.25}, "initial-state_part_in_r²SCAN_eV": 0.0, "final-state_part_in_r²SCAN_eV": -0.26}], "in_r²SCAN": {"bader_charge_without_and_with_the_hole_e": [-1.6, -0.91], "range_of_the_like_atoms'_initial-state_shifts_from_this_one_eV": [-0.41, 0.26], "correction_for_the_hole's_images_already_included_eV": 2.13}}], "agreement_of_the_functionals": {"shifts_whose_sign_they_agree_on": 3, "shifts_whose_sign_they_disagree_on": 0, "their_mean_span": "0.02 eV, or 4% of the shifts' mean size"}, "structure": {"about": "In Å, with z along the outward normal. The atoms with lines are numbered, and the slab's nearest atoms follow.", "cell_ang": [[12.048, 0.0, 0.0], [-0.184, 12.041, 0.0], [0.0, 0.0, 21.0]], "atoms": ["O1 0.00 0.00 0.00", "Si2 0.30 -3.97 -0.84", "O3 0.65 -6.96 -1.27", "H 0.01 0.95 -0.16", "Si 1.02 -0.94 -0.83", "O -0.02 -3.64 -2.40", "O 1.59 -4.88 -0.36", "O 0.62 -2.46 -0.31", "Si -0.97 -6.55 -1.31", "O -0.98 -5.05 -0.61", "Si 2.10 -6.11 -1.38", "O -1.25 -6.75 -2.94", "O 3.21 -7.34 -1.46", "O 0.92 -8.33 -3.50", "O 2.57 -0.49 -0.49", "O 0.84 -0.73 -2.45", "Si 0.03 -7.05 -3.91", "O 0.89 -5.69 -3.71", "O -2.19 -7.50 -0.72", "Si 0.51 -4.11 -3.83", "O 3.00 -5.03 -2.25", "O -0.77 1.25 -3.06"]}, "run_times": ["the ground state of a slab in VASP, in PBEsol and then r²SCAN and then HSE06, with its answer to a field (95 atoms): 978 s on 16 vCPUs (AMD EPYC).", "a core hole of a slab in VASP, in PBEsol and then r²SCAN and then HSE06, 5 runs (95 atoms): 379 to 669 s each on 16 vCPUs (AMD EPYC)."]}